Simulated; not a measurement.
{"formula": "La2Co2In", "space_group": "Cmmm", "property": "magnetic ground state among collinear orders", "method": {"name": "r²SCAN", "program": "dft", "known_error": "On metals of V to Ni other than oxides and halides in our tests, it told rightly whether a magnet has a net moment or is an antiferromagnet in 82 of 96, made strong magnets' net moments 14% too large on average, and gave moments to 13 of 22 that have no magnetic order. Its competing phases and elements may have used any of our builds. Put on one zero, their energies agreed within 0.13 meV per atom in nine of ten, but about one magnetic run in fifty ended in another state."}, "notes": ["The moments are spins alone, and a site's is that within a sphere whose radius is about 0.4 of its atom's shortest bond.", "r²SCAN puts the magnetic metals Cr, Fe and Co too low in energy beside many of their compounds, so one that has been made can seem unstable, most of all where that element is among its competing phases.", "Plain r²SCAN's moments in the antiferromagnetic metals that we tested were about right where the measured ones are large, but 1 to 2 μB too high where those are about 2 μB or less. Plain r²SCAN also gives moments, small or large, to many metals that have no magnetic order."], "caution": "Some of these results are doubtful; see the notes after them.", "structure": {"cell": {"a": 3.961, "b": 14.374, "c": 4.223}, "sites": [["La", "4i", 0, 0.1338, 0], ["Co", "4j", 0, 0.2878, 0.5], ["In", "2c", 0.5, 0, 0.5]], "relaxed_in": "r²SCAN", "starting_structure": "a calculated one from the Alexandria database"}, "values": {"magnetic_order": "antiferromagnetic", "kind_of_order_is_decided_in_this_method": true, "net_moment_μB_per_formula_unit": 0.0, "site_moments_μB": {"Co": [1.61, -1.61], "In": [0.05, -0.05]}, "list_of_orders": [{"order": "the ground state's order (spins opposed in none of the Co–Co pairs at 2.26 Å, all at 4.21 Å and none at 6.09 Å)", "energy_meV_per_magnetic_atom": -27}, {"order": "spins opposed in none of the Co–Co pairs at 2.26 Å, half at 4.21 Å and none at 6.09 Å", "energy_meV_per_magnetic_atom": -20}, {"order": "parallel spins", "energy_meV_per_magnetic_atom": 0}, {"order": "spins opposed in none of the Co–Co pairs at 2.26 Å, all at 4.21 Å and all at 6.09 Å", "energy_meV_per_magnetic_atom": 4.2}, {"order": "spins opposed in all of the Co–Co pairs at 2.26 Å, none at 4.21 Å and none at 6.09 Å (0.8 μB on Co)", "energy_meV_per_magnetic_atom": 243}]}, "ground_state": {"method": "r²SCAN", "program": "dft", "energy_above_hull_meV_per_atom": 61}, "notes_on_the_results": {"notes": ["By their coarse meshes of k-points, the list's energies can be several meV off.", "Learned potentials relaxed some other structures of this formula and put them higher, and DFT didn't calculate them, so one may still be lower.", "Spins are parallel out to 3.96 Å, and opposed in all of the Co–Co pairs at 4.22 Å and in all at 4.79 Å. The spins form alternating (001) layers, 4.2 Å apart.", "This is the lowest state found from 14 collinear starts. The list's distances and energies, per Co, are from rougher runs with fewer k-points, on the structure relaxed from parallel spins. With the two compared states relaxed and with the full k-points, this state lies 29 meV per Co below parallel spins. The list leaves out further states, from +19.2 up."]}}